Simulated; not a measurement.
{"formula": "Bi12SiO20", "space_group": "I23", "property": "vacancy", "of": {"defect": "Si vacancy", "charge": 0}, "method": {"name": "r²SCAN supercell, relaxed in a fixed cell", "program": "dft", "known_error": "In 25 pure metals the vacancy's energy was 0.3 eV from the measured one on average and up to 1.1 eV off, and five vacancies other than O's in compounds with a gap were 0.2 to 1.1 eV too low; no alloy or metallic compound was checked, and of magnetic compounds only two oxides, whose O vacancies were 0.3 and 0.9 eV too high."}, "notes": ["Those differ slightly, which adds to the error of any difference between the runs, and can by itself fail a check.", "It is in a supercell of 66 atoms that repeats every 10.1 Å.", "In the compound the chemical potential of Si is at most its element's, and wherever it is lower, the vacancy costs less by as much.", "Only the neutral defect was calculated, though in a crystal with a gap a charged one may cost less.", "The values leave out spin–orbit coupling.", "The remaining notes are on the crystal's structure and ground state.", "With spin–orbit coupling a gap in r²SCAN is usually too narrow, so it needn't be nearer the real one than the gap without."], "caution": "Some of these results are doubtful; see the notes after them.", "values": {"formation_energy_with_its_atom_put_in_its_element_eV": 11.26, "the_same_with_no_atom_moved_eV": 15.32, "element_as": "Si (space group Fd-3m)", "change_of_net_moment_muB": 2.0}, "structure": {"cell": {"a": 10.147}, "sites": [["Bi", "24f", 0.0162, 0.1759, 0.3178], ["Si", "2a", 0, 0, 0], ["O", "8c", 0.1972, 0.1972, 0.1972], ["O", "8c", 0.4061, 0.4061, 0.4061], ["O", "24f", 0.0136, 0.3667, 0.7503]], "relaxed_in": "r²SCAN", "starting_structure": "a measured one from the Crystallography Open Database"}, "ground_state": {"method": "r²SCAN", "program": "dft", "energy_above_hull_meV_per_atom": 0, "magnetic_order": "none"}, "notes_on_the_results": {"notes": ["Relaxing moves the nearest atoms: 4 O by between 0.63 Å inwards and 0.63 Å outwards. The distances that shorten by 0.4 Å or more, to under 3.6 Å, are 1 O–O from 2.70 to 1.21 Å, 4 Bi–O from 2.66 to 2.23 Å and 2 O–O from 3.67 to 3.15 Å.", "The crystal's gap in r²SCAN is 2.91 eV, and the vacancy leaves 2.0 empty states in it, about 0.7 eV above the valence band.", "Many real oxides, nitrides and halides trap a hole on one or two anions beside a cation's vacancy, and a functional without exact exchange tends to spread it. So such a vacancy's empty levels may lie much deeper in the gap, and nothing here shows that it is a shallow acceptor.", "A learned potential (PET-OMat) gave DFT its first guess. It also pushed the atoms around this vacancy to look for other minima, and the lowest that it reached in that way led DFT to the form that counts. Such a search can miss a still lower one. Two further starting structures for DFT had a new bond or two between the vacancy's anions. Those gave no clearly lower form. Also relaxed: the same site from a starting structure with bonded anions, 1.45 eV higher (its largest move is O's 0.78 Å, its shortest new contact is O–O at 1.48 Å and its highest filled level lies about 1.0 eV above the valence band); the same site from the undistorted crystal, 2.83 eV higher (its largest move is O's 0.80 Å).", "The remaining notes are on the crystal's structure and ground state.", "The ground state's band edges weren't searched for again with spin–orbit coupling, so its gap with that may be too wide.", "Without spin–orbit coupling, a wide gap in r²SCAN of an oxide of Bi is typically within about 10% of the measured edge of absorption."]}, "run_times": {"this_property": ["The learned potential PET-OMat, relaxations of a supercell with a vacancy (65 atoms, 1 defect position): 52 s on 16 vCPUs (Intel Xeon).", "r²SCAN relaxation in a fixed cell, 8 runs (2×2×2 k-mesh): from 42 s (65 atoms, 8 steps) to 2.6 min (65 atoms, spin-polarised, 9 steps) on 16 vCPUs, summing to 10 min.", "r²SCAN single point, 15 runs (65 atoms, spin-polarised): from 25 s (2×2×2 k-mesh) to 1.7 min (3×3×3 k-mesh) on 16 vCPUs (AMD EPYC), summing to 13 min.", "r²SCAN single point, 2 runs (33 atoms): 11 s (16 k-points) and 19 s (54 k-points) on 4 vCPUs (AMD EPYC).", "r²SCAN single point, with its SCF unconverged (65 atoms, 2×2×2 k-mesh, spin-polarised): 5.8 min on 16 vCPUs (AMD EPYC).", "r²SCAN single point (65 atoms, 2×2×2 k-mesh, spin-polarised): 16 min on 32 vCPUs (Intel Xeon).", "Together these used 16 vCPU-hours.", "Its runs, timed or not, include those on the perfect crystal, but not any shared ones behind its element's energy."]}}